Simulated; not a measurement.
{"formula": "CaAuSb", "space_group": "P6_3mc", "property": "Seebeck coefficient against doping and temperature", "of": {"carriers": "holes"}, "method": {"name": "Boltzmann equation at a constant relaxation time, on r²SCAN's bands with spin–orbit coupling", "program": "The DFT code and BoltzTraP2 26.3.1", "known_error": "In our tests on six undoped semimetals at 300 K, it had the wrong sign in four, and missed the measured coefficients by 9 to 177 μV/K. In later tests with the DFT code on ScAs and WSi₂, whose bands overlap by over 1 eV, it had the right signs, and missed their small coefficients by up to 7 μV/K. Our only test on a doped crystal whose bands overlap by over 0.1 eV in r²SCAN was Cu₃SbSe₄, which is really a semiconductor, and there it missed measured coefficients by up to 340 μV/K. Our checks add no k-points between the lines that a note describes, so a value can occasionally be off by several times what they show, above all where many bands cross near an edge, as in a supercell. The valence and conduction bands come so close near the Fermi level that the interpolation may not follow them, which our checks wouldn't show. That can put the mean conductivities about 10% off, the first set's mean coefficients about 10% or 10 μV/K, whichever is more, and the other values perhaps further."}, "notes": ["Each mass is that of one parabolic band with as many holes and the same conductivity or Seebeck coefficient. Those are of the holes alone, and count the undoped crystal's own among them.", "The values without an axis are for grains of all orientations side by side.", "While one sign of carrier conducts, the coefficient depends on how the relaxation time changes with energy, and not on its length. The second set of values has scattering in proportion to the density of states, which in doped crystals missed measurements by more, nearly always falling short, and sometimes had the wrong sign. Among undoped semimetals it had the measured sign in CoSi, NbP, NbAs, TaAs and ScAs, but on r²SCAN's bands not in Fe₂VAl.", "Doping only moves the Fermi level in the static crystal's bands, which is crude at 10²¹ per cm³. Phonon drag and polarons are left out, and whether the crystal can be so doped or so heated isn't calculated."], "caution": "Some of these results are doubtful; see the notes after them.", "values": {"net_doping_per_cm3": [1e+18, 1e+19, 1e+20, 1e+21], "seebeck_coefficient_microvolt_per_K": {"300 K": [13, 17, 6, null], "600 K": [-12, -7, 23, null], "900 K": [-24, -19, 20, null]}, "seebeck_coefficient_with_scattering_by_density_of_states_microvolt_per_K": {"300 K": [-3, 2, -4, null], "600 K": [-7, -6, 5, null], "900 K": [5, 5, 11, null]}, "seebeck_coefficient_by_axis_microvolt_per_K": {"a": {"300 K": [12, 16, 3, null], "600 K": [-15, -10, 20, null], "900 K": [-24, -20, 18, null]}, "c": {"300 K": [24, 28, 40, null], "600 K": [27, 33, 63, null], "900 K": [-18, -10, 48, null]}}, "conductivity_over_relaxation_time_1e18_per_ohm_m_s": {"300 K": [17, 17, 20, null], "600 K": [19, 19, 21, null], "900 K": [23, 23, 24, null]}, "conductivity_over_relaxation_time_by_axis_1e18_per_ohm_m_s": {"a": {"300 K": [23, 24, 28, null], "600 K": [28, 27, 29, null], "900 K": [32, 32, 33, null]}, "c": {"300 K": [2.6, 2.7, 4.5, null], "600 K": [3.2, 3.3, 4.7, null], "900 K": [4.6, 4.6, 5.5, null]}}, "undoped_seebeck_coefficient_microvolt_per_K": {"300 K": 13, "600 K": -13, "900 K": -24}, "undoped_seebeck_coefficient_with_scattering_by_density_of_states_microvolt_per_K": {"300 K": -4, "600 K": -7, "900 K": 5}, "undoped_seebeck_coefficient_by_axis_microvolt_per_K": {"a": {"300 K": 12, "600 K": -15, "900 K": -25}, "c": {"300 K": 24, "600 K": 26, "900 K": -19}}, "undoped_conductivity_over_relaxation_time_1e18_per_ohm_m_s": {"300 K": 16, "600 K": 19, "900 K": 23}, "undoped_conductivity_over_relaxation_time_by_axis_1e18_per_ohm_m_s": {"a": {"300 K": 23, "600 K": 28, "900 K": 32}, "c": {"300 K": 2.6, "600 K": 3.2, "900 K": 4.6}}, "undoped_carriers_of_each_sign_per_cm3": {"300 K": 2.3e+19, "600 K": 3.9e+19, "900 K": 7e+19}, "fermi_level_below_the_valence_band_top_eV": {"300 K": [0.04, 0.05, 0.15, null], "600 K": [0.05, 0.05, 0.15, null], "900 K": [0.07, 0.08, 0.15, null]}, "conductivity_mass_in_electron_masses": {"300 K": [0.077, 0.081, 0.15, null], "600 K": [0.12, 0.12, 0.17, null], "900 K": [0.16, 0.16, 0.19, null]}, "seebeck_mass_in_electron_masses": {"300 K": [0.36, 0.34, 0.13, null], "600 K": [0.29, 0.28, 0.24, null], "900 K": [0.29, 0.29, 0.29, null]}, "highest_power_factor_over_relaxation_time_1e10_W_per_m_K2_s": {"300 K": 2.4, "600 K": 5.8, "900 K": 11}, "doping_at_that_power_factor_per_cm3": {"300 K": 2e+20, "600 K": 3e+20, "900 K": 5e+20}, "seebeck_coefficient_at_that_power_factor_microvolt_per_K": {"300 K": 30, "600 K": 42, "900 K": 49}, "overlap_of_these_bands_eV": 0.17}, "structure": {"cell": {"a": 4.652, "c": 8.045}, "sites": [["Ca", "2a", 0, 0, 0], ["Au", "2b", "1/3", "2/3", 0.2132], ["Sb", "2b", "1/3", "2/3", 0.7688]], "relaxed_in": "r²SCAN", "starting_structure": "a calculated one from the Materials Cloud three-dimensional crystals database, as copied in the data set Massive Atomic Diversity"}, "ground_state": {"method": "r²SCAN", "program": "dft", "energy_above_hull_meV_per_atom": 0, "magnetic_order": "none"}, "notes_on_the_results": {"notes": ["The undoped crystal's own electrons and holes change the coefficient by 10 μV/K or more up to 10²⁰ per cm³ at 300 K, up to 10²⁰ at 600 K and up to 10²⁰ at 900 K, and the second set's often at heavier doping and lower temperature too. Those values, of which some even have their sign reversed, hang on the overlap, and on giving electrons and holes the same relaxation time. r²SCAN can close a real gap.", "The bands have an overlap of 0.17 eV, against an overlap of 0.37 eV without spin–orbit coupling. A narrow gap or an overlap can change much with the method, and these results with it.", "Within 0.3 eV of their top, the valence bands have maxima at a point near k = (0.03, 0.03, 0) (4 valleys, in one spin–orbit branch), at a point near k = (0.01, 0, 0) (one valley, in one spin–orbit branch) and at a point near k = (0.05, 0, 0) (6 valleys, 0.01 eV lower). Here k is in the reciprocal axes of the conventional cell. Valleys with a barrier of under 15 meV between them count as one. Where the coupling parts the spins, a valley that is named for a point may lie beside it. Where two bands cross, the interpolation can make the crossing look like a valley.", "The sums count the calculated bands' states within 1.2 eV of the band edges, with BoltzTraP2's limit on the Fermi function's argument (fd._FD_XMAX) set to 60. For the second set, our script finds the mean squared velocity at each energy in bins of 0.005 meV, on up to eight randomly shifted k-meshes.", "BoltzTraP2 interpolated the bands from 505 k-points that symmetry leaves distinct, and misses further points near the edges by about 6 meV. The crystal's lattice planes lie up to 8.0 Å apart, so each k-point near a band edge was put on a line of 20 across the zone, at right angles to those planes. As a check, the sums were repeated with lines of half as many, and with a Fourier series that is smoother from one line to the next, and on a coarser mesh of the interpolated bands, each time with other random shifts. That changes the given tables of Seebeck coefficients and conductivities by 5% or less, with a coefficient's size taken as at least 86 μV/K and at most 500.", "If the real crystal has a gap, even HSE06 may leave it too narrow or closed, since the structure was relaxed without one, which can move the bonds that set it.", "The undoped values hang on the overlap, and the coefficient above all on the assumption that electrons and holes have the same relaxation time. At 300 and 900 K the two sets disagree even in its sign, so the bands alone don't settle it.", "A null Seebeck coefficient at one doping is where the Fermi level would lie over 0.5 eV beyond the overlap, which wasn't calculated.", "The highest power factor is sought among the dopings of 10¹⁷ to 10²¹ per cm³ that give the coefficient the carriers' own sign, and leave the Fermi level within 0.5 eV of the overlap. At 300, 600 and 900 K its coefficient is under 100 μV/K in size, so the carriers' own conduction of heat would leave a poor thermoelectric."]}, "run_times": {"this_property": ["r²SCAN+SOC single point with band energies, 4 runs (6 atoms, 405 k-points): from 13 s (bands at 30 k-points) to 27 s (bands at 132 k-points) on 16 vCPUs (AMD EPYC), summing to 76 s.", "r²SCAN+SOC single point with band energies, 2 runs (6 atoms, 405 k-points, bands at 131 k-points): 3.9 to 6.5 min each on 4 vCPUs (Intel Xeon).", "BoltzTraP2, band interpolation and Boltzmann transport, 4 runs (6 atoms, 16 bands): from 28 s to 78 s (both of those: 505 irreducible k-points) on 4 vCPUs (AMD EPYC), summing to 3.4 min.", "BoltzTraP2, band interpolation and search for valleys (6 atoms, 16 bands, 249 irreducible k-points): 14 s on 4 vCPUs (AMD EPYC).", "Together these used 76 vCPU-minutes."]}}